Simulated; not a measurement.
{"formula": "Fe2B2O5", "space_group": "P-1", "property": "an insulator's band gap by Slater's half-occupation idea, a semilocal stand-in for GW", "method": {"name": "the DFT-1/2 method, starting from the crystal as relaxed in r²SCAN+U (U = 2.5 eV on Fe)", "program": "VASP 6.6.1; Quantum ESPRESSO 7.5 for the free atoms' tabulated potentials", "in_general": "Ferreira, Marques and Teles's method (2008) adds to PBEsol the change in an atom's potential on losing half an electron, cut off to give the widest gap. It is self-consistent, without spin–orbit coupling. Against Tran and Blaha's measured gaps (2017), ours average 0.3 eV too wide for 32 semiconductors (at worst 1.0), and too narrow for five wide-gap oxides (0.5), seven wide-gap halides (1.0), and copper(I) oxide and halides (0.9). Quantum ESPRESSO's atomic code gives that change in the potential, and VASP the levels. Our own scripts trim the change, add it to the PAW data, choose the shells and radii, and find the band edges.", "caveats": ["The method is poor for magnets. In our tests the gaps of Fe₂O₃, MnO and NiO lay 0.6, 1.6 and 3.3 eV under the measured ones, Cr₂O₃'s wasn't widened, and CoO's and EuO's stayed closed. Both spins have the same correction here, but Doumont, Tran and Blaha (2019) did little better on the first five with one that depends on the spin. It can also err the other way: ferromagnetic GdN got a least direct gap of 1.9 eV, for a measured optical gap of 0.9 (Trodahl et al., 2007)."]}, "notes": ["The method is poor for magnets. In our tests the gaps of Fe₂O₃, MnO and NiO lay 0.6, 1.6 and 3.3 eV under the measured ones, Cr₂O₃'s wasn't widened, and CoO's and EuO's stayed closed. Both spins have the same correction here, but Doumont, Tran and Blaha (2019) did little better on the first five with one that depends on the spin. It can also err the other way: ferromagnetic GdN got a least direct gap of 1.9 eV, for a measured optical gap of 0.9 (Trodahl et al., 2007)."], "values": {"band_gap_in_PBEsol-1/2_in_eV": null, "excess_of_the_least_direct_gap_over_the_band_gap_in_PBEsol-1/2_in_eV": null}, "structure": {"cell": {"a": 3.265, "b": 6.134, "c": 9.395, "alpha": 104.11, "beta": 90.67, "gamma": 91.83}, "sites": [["Fe", "2i", 0.2373, 0.3636, 0.101], ["Fe", "2i", 0.2652, 0.7908, 0.6373], ["B", "2i", 0.3038, 0.3204, 0.6454], ["B", "2i", 0.3349, 0.8748, 0.1692], ["O", "2i", 0.2139, 0.0866, 0.1792], ["O", "2i", 0.2355, 0.2728, 0.4994], ["O", "2i", 0.2556, 0.5255, 0.7387], ["O", "2i", 0.262, 0.6904, 0.0571], ["O", "2i", 0.4408, 0.1419, 0.7032]], "relaxed_in": "r²SCAN+U (U = 2.5 eV on Fe)", "starting_structure": "a calculated one from the Materials Project"}, "notes_on_the_results": {"notes": ["Band gap in PBEsol-1/2, by VASP, on the structure and in the magnetic order that r²SCAN+U gave: not settled, since it ended without a gap, and its open shell may be in other orbitals than the ground state's: it began from free atoms.", "Moments within atomic spheres in PBEsol-1/2: Fe 3.22 μB (r²SCAN+U has 3.43)."]}, "run_times": {"this_calculation": ["VASP, PBEsol-1/2 ground state and band-edge search, with the coarser runs that choose the correction (36 atoms, 32 k-points, spin-polarised): 4.3 h on 16 vCPUs (Intel Xeon)."]}}